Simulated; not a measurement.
{"formula": "PbCrO4", "space_group": "P2_1/c", "property": "relaxed structure and ground state", "method": {"name": "PBE+U (U = 2.8 eV on Cr)", "program": "dft", "in_general": "The crystal is relaxed with density functional theory in a plane-wave PAW code, using PBE+U, with spin. That is PBE, a GGA functional, with Dudarev's U of 2.4 eV on V, 2.8 eV on Cr, 3.9 eV on Mn, 3.5 eV on Fe, 3.32 eV on Co, 6.2 eV on Ni, 4.38 eV on Mo and 6.2 eV on W. DFT starts from a learned potential's guess (PET-MAD or PET-OMat) where that lies near the starting structure, and from the starting structure too where the guess goes far. A few collinear magnetic orders are tried wherever a moment survives, and the relaxation keeps the starting symmetry unless such an order, or an order of the orbitals, lowers it. All this is at 0 K, for perfectly ordered crystals, without zero-point energy, spin–orbit coupling or long-range dispersion forces. Each U acts on the metal's d orbitals, made orthogonal to its neighbours' orbitals. The values are those that Wang et al. use (2021, Sci. Rep. 11, 15496), but we refitted V's, Cr's and Fe's to measured enthalpies, since theirs act on other orbitals and are too strong on these. With a U the d electrons can settle in several states. So where a magnetic ion's electrons have a choice of orbitals, or a magnet has little or no gap, the DFT code searches for the lowest state within the cell. Where its orbitals have less symmetry than the crystal, the atoms are free to follow.", "caveats": ["Spin–orbit coupling, which is left out, may narrow this gap. In our tests on 186 insulators with lead, pooled over methods from PBE and r²SCAN to hybrids and G₀W₀, it took 0.3 eV off the gap in the median, and up to 1.4.", "The reference energies of O₂, F₂, Cl₂ and each metal with a U, and most values of U, were fitted to measured formation enthalpies, which may have included this crystal's."]}, "structure": {"cell": {"a": 6.919, "b": 7.649, "c": 8.829, "beta": 126.62}, "sites": [["Pb", "4e", 0.1891, 0.1297, 0.2836], ["Cr", "4e", 0.3163, 0.6658, 0.2014], ["O", "4e", 0.148, 0.6543, 0.6244], ["O", "4e", 0.1828, 0.5179, 0.2466], ["O", "4e", 0.3486, 0.5944, 0.0383], ["O", "4e", 0.4088, 0.2091, 0.1122]], "relaxed_in": "PBE+U (U = 2.8 eV on Cr)", "starting_structure": "a measured one from the Crystallography Open Database", "before_relaxation": {"space_group": "P2_1/c", "cell": {"a": 6.799, "b": 7.438, "c": 8.727, "beta": 127.11}, "sites": [["Pb", "4e", 0.1756, 0.1455, 0.2787], ["Cr", "4e", 0.3192, 0.6636, 0.2011], ["O", "4e", 0.1355, 0.6575, 0.6245], ["O", "4e", 0.1964, 0.5042, 0.2538], ["O", "4e", 0.3437, 0.5999, 0.0295], ["O", "4e", 0.396, 0.2141, 0.1141]]}}, "values": {"volume_Å3_per_atom": 15.63, "density_g_per_cm3": 5.72, "formation_energy_eV_per_atom": -1.762, "band_gap_eV": 1.94, "least_direct_gap_eV": 2.03, "magnetic_order": "none"}, "measured": ["Measured at an unlisted temperature: a = 6.799 Å, b = 7.438 Å, c = 8.727 Å and β = 127.11° (Effenberger and Pertlik, Zeitschrift für Kristallographie, 1986; COD 9015975). The relaxed volume is 6.6% larger. In the measured cell, the relaxed fractional coordinates put every atom within 0.14 Å of its measured place."], "notes_on_the_results": {"notes": ["Relaxed PbCrO₄: space group P2_1/c, 24 atoms in the primitive cell, 15.63 Å³ per atom, 5.72 g/cm³", "Neighbours: Pb has 8 O at 2.50 to 2.98 Å [1 more O at 3.33 Å]. Cr has 4 O at 1.64 to 1.68 Å [CrO₄ tetrahedron, angles 105 to 112°]. O1 has 1 Cr at 1.66 Å and 2 Pb at 2.51 and 2.90 Å. O2 has 1 Cr at 1.65 Å and 2 Pb at 2.57 and 2.98 Å. O3 has 1 Cr at 1.68 Å and 2 Pb at 2.50 and 2.60 Å. O4 has 1 Cr at 1.64 Å and 2 Pb at 2.64 and 2.78 Å. The shortest Pb–Cr distance is 3.36 Å.", "Formation energy: −1.762 eV per atom, from fcc Pb (space group Fm-3m), Cr's fitted energy and O₂'s fitted energy.", "Magnetism: no moments survive from a start with parallel spins.", "Occupations of the d shells' natural orbitals, out of 1 for each spin, with U = 2.8 eV on Cr: Cr, 0.45 × 2, 0.44, 0.43 × 2 in both spins.", "Band gap (PBE+U): 1.94 eV, indirect, from a point near k = (0.44, 0, −0.33) to the zone-boundary point k = (0.5, 0, 0). The least direct gap is 2.03 eV, at a point near k = (0.49, 0.03, −0.18). Spin–orbit coupling, which is left out, may narrow this gap. In our tests on 186 insulators with lead, pooled over methods from PBE and r²SCAN to hybrids and G₀W₀, it took 0.3 eV off the gap in the median, and up to 1.4. Here k is in the reciprocal axes of the conventional cell."]}, "run_times": {"this_calculation": ["The learned potential PET-OMat, first guess at the structure, which DFT may not use (24 atoms): 9 s on 4 vCPUs (AMD EPYC).", "PBE+U single point (24 atoms, 36 k-points, spin-polarised): 96 s on 4 vCPUs (Intel Xeon).", "PBE+U relaxation, 2 runs (24 atoms): 16 s (120 k-points, 2 steps) and 97 s (36 k-points, 18 steps) on 16 vCPUs.", "PBE+U single point with band energies, 3 runs (24 atoms, 120 k-points): from 9 s (bands at 15 k-points) to 32 s (bands at 30 k-points) on 16 vCPUs, summing to 56 s.", "Together these used 52 vCPU-minutes."]}}